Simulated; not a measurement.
{"formula": "BaBe2Si2O7", "space_group": "Pmn2_1", "property": "point defect", "of": {"defect": "O vacancy", "site": ["O", "4b", 0.133, 0.7302, 0.8603]}, "method": {"name": "DD-RSH-CAM supercell at one k-point, with the atoms held where r²SCAN left them after a search in PBEsol, and corrected for its size", "program": "VASP 6.6.1, with our DFT code for the band gap and the permittivities, and pydefect 0.10.1 for the correction", "known_error": "Seven anion vacancies' levels were 0.2 eV from measured ones on average."}, "notes": ["A charge more negative than −2 would be unusual for this defect, and isn't counted.", "Only the nearest neighbours are listed, so longer bonds may be left out.", "In our tests on nine oxides of Zn, Cd or main-group metals, DD-RSH-CAM's gap was always wider than the measured one, by 0.7 eV on average. So this gap may be too wide, and levels may lie nearer one edge or both than is given.", "The remaining notes are on the crystal's structure and ground state.", "The gap in r²SCAN is typically 20 to 30% too narrow, by our tests."], "caution": "Some of these results are doubtful; see the notes after them.", "values": {"host_band_gap_eV": 9.87, "stable_charges": null, "transition_levels": [{"charges": "+2/0", "above_valence_band_eV": 5.26, "below_conduction_band_eV": 4.6}, {"charges": "0/-2", "above_valence_band_eV": null, "below_conduction_band_eV": null}]}, "structure": {"cell": {"a": 11.648, "b": 4.918, "c": 4.675}, "sites": [["Ba", "2a", 0, 0.2027, 0], ["Be", "4b", 0.2491, 0.8308, 0.007], ["Si", "4b", 0.1285, 0.675, 0.5209], ["O", "2a", 0, 0.7751, 0.4093], ["O", "4b", 0.133, 0.7302, 0.8603], ["O", "4b", 0.1394, 0.3553, 0.4522], ["O", "4b", 0.2231, 0.8663, 0.3579]], "relaxed_in": "r²SCAN", "starting_structure": "a measured one from the Crystallography Open Database"}, "ground_state": {"method": "r²SCAN", "program": "our DFT code", "energy_above_hull_meV_per_atom": 0, "magnetic_order": "none"}, "notes_on_the_results": {"notes": ["Charges from +2 to −4 were calculated, in a supercell of 96 atoms whose images lie 9.8 Å apart. There, at one mean-value k-point, away from Γ, VASP relaxed 22 defect structures with PBEsol, and then, with r²SCAN, the best at each charge that the defect held. A relaxation stops, often at its first step in the second functional, once it is predicted to gain under 4 meV more in the first or 8 meV in the second, and that gain is counted. One that runs out of steps may have up to 50 meV left. The size correction (after Kumagai and Oba) uses a static permittivity of 8.7 to 9.5 by axis. Of three sites it is on the one that is lowest at a charge of +2, by 0.74 and 1.74 eV in PBEsol. Its other charges were started only there, and on another site its levels may differ. Of the four sites that O has, only three were calculated.", "VASP then ran DD-RSH-CAM on seven of the defect's structures and on the perfect cell, with the atoms held. Those are the states that were stable in r²SCAN or might become so, and the hybrid hasn't tested any other charge. The valence-band top is the perfect cell's highest level, moved by r²SCAN's step from its k-point to the true top, and the gap of 9.9 eV is DD-RSH-CAM's by our DFT code. DD-RSH-CAM's share of exact exchange falls from 100% at short range to 34% at long range, which is the inverse of the crystal's electronic permittivity, and is half way between at 0.3 Å.", "The study in r²SCAN has these doubts. At a charge of −2, but for the move of the conduction-band bottom to HSE06's, electrons are bound hardly more deeply than in the perfect crystal, if at all, and may lie on the host. So that charge isn't counted. Whether a charge more negative than 0 is stable isn't known, since that turns on an energy that this method can't give. The hybrid ran only on its structures, so a level beside a charge of −2 isn't settled here either.", "As the Fermi level rises through the gap, the defect's charge seems to go from +2 to 0, then −2, then −4. (+2/0) lies 5.26 eV above the valence-band top and 4.60 eV below the conduction-band bottom. It takes more than one electron at once (negative U), and there the charge +1 lies 0.40 eV higher. (0/−2) isn't settled, and came out 8.85 eV above the valence-band top and 1.02 eV below the conduction-band bottom. It takes more than one electron at once (negative U), and there the charge −1 lies 0.23 eV higher. (−2/−4) isn't settled, and came out 9.31 eV above the valence-band top and 0.55 eV below the conduction-band bottom. It takes more than one electron at once (negative U), and there the charge −3 lies 0.26 eV higher.", "Counting from the valence-band top, the study from r²SCAN's energies, in HSE06's gap of 7.6 eV, has (+2/0) at 3.63 eV; (0/−2) at 7.17 eV. That puts (+2/0) 4.01 eV and (0/−2) 0.47 eV below HSE06's conduction-band bottom. Not all of that study's levels are settled.", "At a charge of +2, one Si atom nearby moves 1.1 Å away from the site, and then has 4 O at 1.58 to 1.77 Å. At a charge of 0, its nearest Be (at first 1.59 Å away) moves about 0.05 Å inwards, and its nearest Si (at first 1.61 Å away) moves about 0.2 Å inwards. At a charge of −2, its nearest Be (at first 1.59 Å away) moves about 0.25 Å outwards, and its nearest Si (at first 1.61 Å away) moves about 0.3 Å inwards. At a charge of −4, one Si atom nearby moves 1.1 Å, and then has 2 O at 1.72 to 1.79 Å.", "At a charge of −2, DD-RSH-CAM leaves a force of 1.0 eV/Å, net of any in the perfect cell, on an atom, so that state might gain up to some tenths of an eV by relaxing.", "At a charge of −4 the defect has more electrons than its kind usually holds. The extra electrons may be trapped on the host's atoms beside it, and no run shows whether they would be lower if trapped far away."]}, "run_times": {"this_property": ["Our DFT code, r²SCAN DFPT permittivity and Born charges with their ground state (24 atoms, 32 k-points, further k-points of its own for the field's response): 24 s on 4 vCPUs (AMD EPYC).", "Our DFT code, RPA@r²SCAN dielectric matrix at one q-point with its ground state (24 atoms, 4 k-points, 1,117 empty bands, 150 eV screening cutoff): 32 s on 16 vCPUs (AMD EPYC).", "Our DFT code, DD-RSH-CAM single point (24 atoms, 18 k-points): 23 s on 16 vCPUs (AMD EPYC 9R45).", "Our DFT code, DD-RSH-CAM's screened stand-in single point with band energies (24 atoms, 18 k-points, bands at 2 k-points): 76 s on 16 vCPUs (Intel Xeon).", "Our DFT code, r²SCAN single point (24 atoms, 32 k-points): 13 s on 4 vCPUs (AMD EPYC).", "Our DFT code, HSE06 single point with band energies (24 atoms, 18 k-points, bands at 2 k-points): 61 s on 16 vCPUs (AMD EPYC).", "Our DFT code, r²SCAN single point with band energies (24 atoms, 72 k-points, bands at 4 k-points): 24 s on 4 vCPUs (AMD EPYC).", "Our DFT code, r²SCAN DFPT Γ-point phonons, permittivity and Born charges with their ground state (24 atoms, 32 k-points, further k-points of its own for the field's response): 42 s on 16 vCPUs (AMD EPYC).", "pydefect, finite-size charge corrections, 30 runs: 2 to 4 s each on 4 vCPUs, summing to 84 s.", "Its runs, timed or not, include those on the perfect crystal, and the semilocal search for the defect's structures."]}}